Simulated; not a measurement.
{"formula": "MgMn2Pd3", "space_group": "P2/m", "property": "electric field gradients and quadrupole couplings", "method": {"name": "r²SCAN", "program": "our DFT code", "known_error": "In our tests on 74 crystals, none a known magnet or with a U, 83 quadrupole couplings lay typically 10% from the measured ones, but small ones can be far off, and in four salts with nearly degenerate d orbitals Fe's Mössbauer splittings were mostly 1.6 to 3 times too large."}, "notes": ["The gradients are for atoms at rest. Vzz is the tensor's principal value of largest size. A coupling is the size of eQVzz/h, for the isotope's tabulated quadrupole moment Q (Stone, IAEA, INDC(NDS)-0833, 2021). A site's number counts its element's sites in the structure's order.", "The gradients are those of the magnetic state, whose order, uneven filling of the orbitals or slight distortion can give a site a gradient or an asymmetry that the structure's symmetry forbids. Where it makes a site's atoms differ, the largest is given. An NQR line leaves out the hyperfine field of that order, which would split it.", "The remaining notes are on the crystal's structure and ground state.", "r²SCAN can give a metal moments that are too large, or that the real one lacks, and can choose the wrong order.", "r²SCAN's large moments on Mn made several metals' volumes over 5% too large in our tests."], "caution": "Some of these results are doubtful; see the notes after them.", "values": {"sites": {"Mg": {"Vzz_1e21_V_per_m2": -0.36, "asymmetry": 0.74, "isotope": "25Mg", "quadrupole_coupling_size_MHz": 1.73, "highest_NQR_line_MHz": 0.477}, "Mn": {"Vzz_1e21_V_per_m2": -1.47, "asymmetry": 0.06, "Vzz_axis": "at 45° to its shortest bond (to Pd)", "isotope": "55Mn", "quadrupole_coupling_size_MHz": 11.7, "highest_NQR_line_MHz": 3.51}, "Pd1": {"Vzz_1e21_V_per_m2": 4.61, "asymmetry": 0.28, "isotope": "105Pd", "quadrupole_coupling_size_MHz": 73.5, "highest_NQR_line_MHz": 21.7}, "Pd2": {"Vzz_1e21_V_per_m2": 4.11, "asymmetry": 0.08, "isotope": "105Pd", "quadrupole_coupling_size_MHz": 65.7, "highest_NQR_line_MHz": 19.7}}}, "structure": {"cell": {"a": 4.578, "b": 2.919, "c": 6.846, "beta": 99.19}, "sites": [["Mg", "1a", 0, 0, 0], ["Mn", "2m", 0.3485, 0, 0.6637], ["Pd", "1e", 0.5, 0.5, 0], ["Pd", "2n", 0.1536, 0.5, 0.3357]], "relaxed_in": "r²SCAN", "starting_structure": "a calculated one from the Alexandria database"}, "ground_state": {"method": "r²SCAN", "program": "our DFT code", "energy_above_hull_meV_per_atom": 20, "magnetic_order": "antiferromagnetic"}, "notes_on_the_results": {"notes": ["By Löwdin's projections, Mn's d orbitals hold 5.43 electrons, and dxy + dx²−y² − (dxz + dyz)/2 − dz² is −0.02, with z along the axis of Vzz. These counts move charge from anions to cations, so they compare only between sites with like neighbours, and to about 0.03 electron. A positive imbalance makes Vzz more positive, but uneven p orbitals, which aren't counted, often outweigh it.", "The gradient at Pd1 and Pd2 is what is left of large parts that cancel. In our repeats of gradients over 0.3 × 10²¹ V/m² that passed our other checks, our DFT code's and VASP's sizes differed by over a quarter at 3 of 36 sites of Pd and 12 of 55 of Pt.", "At Mg, Pd1 and Pd2, a coarser mesh of k-points may change the gradient by up to a quarter, or by 0.04 × 10²¹ V/m² where it is small.", "The remaining notes are on the crystal's structure and ground state.", "The crystal's relaxation began in space group Cmmm with 6 atoms in the primitive cell, and didn't keep that symmetry."]}, "run_times": {"this_property": ["Our DFT code, r²SCAN single point with electric field gradients, 2 runs (12 atoms, spin-polarised): 26 s (486 k-points) and 55 s (1,080 k-points) on 16 vCPUs (AMD EPYC).", "Our DFT code, r²SCAN single point (12 atoms, 486 k-points, spin-polarised): 33 s on 16 vCPUs (AMD EPYC).", "Together these used 30 vCPU-minutes."]}}